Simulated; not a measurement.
{"material": "amorphous Ge₉Se₆₇S₂₄", "nominal_atomic_percent": {"Ge": 9.0, "S": 24.0, "Se": 67.0}, "how_its_cells_were_made": "A learned potential (a NEP) cooled 6 melts of about 100 atoms (starting temperature 1200 K) at 0.7 K/ps, under 0.3 GPa, and another, PET-MAD, annealed them. VASP, in r²SCAN+rVV10 without spin, then relaxed each glass's atoms and volume at 0 K. The melts were cooled under a load, which was chosen to bring six trial glasses near their measured densities. So fast a quench leaves more disorder than a real glass has, and the composition may really crystallise or unmix.", "cell": "Number 2 of 6. One cell's values scatter about the glass's.", "atoms_in_the_cell": {"Ge": 9, "S": 24, "Se": 67}, "structure": {"method": "A learned potential's quench, last relaxed in r²SCAN+rVV10 by our DFT code.", "cubic_cell_side_angstrom": 14.407, "positions_angstrom": {"Ge": [[11.69, 1.69, 11.28], [6.12, 13.29, 10.77], [9.41, 6.63, 4.06], [11.43, 1.25, 0.21], [4.75, 2.56, 3.56], [1.19, 14.17, 8.62], [12.98, 2.51, 8.72], [11.7, 8.9, 5.18], [7.62, 5.35, 1.1]], "S": [[0.88, 13.62, 2.73], [4.9, 1.69, 5.64], [2.77, 2.49, 12.22], [5.94, 4.24, 7.98], [7.42, 9.01, 9.64], [11.83, 0.02, 12.8], [7.34, 0.71, 11.37], [9.32, 5.0, 2.51], [4.48, 9.98, 14.09], [10.0, 2.96, 11.96], [3.83, 11.81, 3.98], [12.98, 12.82, 7.76], [0.53, 12.48, 7.24], [0.97, 5.08, 4.29], [8.99, 11.32, 0.81], [14.18, 5.51, 2.72], [4.85, 1.24, 0.39], [10.43, 14.12, 5.33], [11.56, 6.7, 4.72], [11.28, 1.1, 9.18], [9.26, 5.4, 9.17], [1.67, 5.07, 10.28], [6.54, 2.39, 8.45], [13.09, 1.73, 1.66]], "Se": [[7.93, 6.12, 5.88], [13.93, 8.42, 11.13], [3.48, 8.56, 2.78], [9.46, 9.72, 5.23], [12.86, 10.21, 3.51], [2.83, 8.81, 0.43], [1.87, 12.45, 13.84], [13.06, 8.71, 0.41], [9.75, 3.19, 5.96], [6.09, 1.15, 2.17], [13.22, 14.32, 2.95], [0.46, 1.76, 7.54], [8.33, 2.25, 4.31], [9.17, 6.73, 12.38], [4.11, 12.22, 14.37], [1.28, 2.88, 4.34], [3.12, 4.6, 11.93], [0.11, 13.74, 10.69], [5.45, 4.81, 4.05], [11.53, 1.75, 5.55], [3.04, 0.48, 5.7], [7.68, 7.29, 14.07], [7.74, 3.33, 14.22], [13.59, 3.04, 10.95], [7.15, 11.66, 12.15], [3.73, 4.21, 7.36], [5.51, 3.12, 13.64], [9.17, 7.08, 7.68], [1.11, 2.28, 13.85], [6.61, 12.91, 8.47], [10.98, 3.5, 13.86], [12.29, 4.39, 7.43], [1.55, 8.32, 4.0], [2.87, 5.95, 8.67], [2.64, 2.45, 2.47], [12.4, 10.81, 14.02], [9.81, 0.29, 1.66], [8.93, 13.08, 8.93], [3.69, 12.65, 6.0], [2.9, 9.26, 6.97], [12.94, 12.14, 9.85], [7.78, 5.57, 10.75], [0.15, 4.38, 13.82], [8.33, 0.24, 5.55], [5.97, 11.17, 3.83], [6.02, 2.33, 10.72], [12.7, 9.27, 7.31], [1.85, 8.34, 11.66], [3.54, 0.09, 8.89], [14.23, 7.5, 7.58], [4.86, 8.3, 6.12], [0.55, 10.39, 4.55], [8.39, 13.4, 0.35], [8.92, 8.75, 3.14], [1.17, 5.79, 0.99], [13.07, 6.04, 8.98], [3.8, 13.6, 11.11], [6.29, 9.59, 11.47], [9.89, 11.03, 8.38], [4.03, 9.77, 9.09], [10.14, 10.6, 13.48], [6.24, 10.2, 5.93], [2.5, 10.39, 10.7], [9.53, 9.43, 10.11], [0.94, 11.79, 1.5], [12.87, 7.34, 12.86], [5.44, 5.79, 1.94]]}}, "density": {"method": "The volume that VASP's r²SCAN+rVV10 gave after the learned potential's quench.", "known_error": "It was about 4% under the measured density in 32 chalcogenide glasses and films.", "g_per_cm3": 3.73}, "thermal_conductivity": {"method": "Calculated by the harmonic theory of Allen and Feldman, in r²SCAN+rVV10 without spin, by our plane-wave PAW DFT code. That relaxed the cell's atoms again at its volume, to 0.003 eV/Å, and found its force constants by perturbation theory, at 300 eV and Γ. They were interpolated to 4×4×4 wavevectors, with the long-ranged forces of the Born charges. A mode's diffusivity sums its couplings to the others by the heat flux, and we gave that sum's delta function a Gaussian's standard deviation of 0.42 meV, which is four spacings of the lower half of the modes. The modes have Bose–Einstein statistics, and the structure is frozen at every temperature. Anharmonicity, the long free paths of sound waves, any electrons' heat and a film's interfaces are left out.", "known_error": "It usually reads low, and it failed its check on changes. For about 35 chalcogenide glasses and films at room temperature, it gave a median of about 0.75 of the measured value, and 0.6 to 1.15 for eight in ten. Most bulk selenides read about 0.7, as did Ge₂Sb₂Te₅, the best-measured film, while one laboratory's films and two Te-rich glasses mostly read high. It followed the changes among bulk Ge–Ga–Se glasses, but among like tellurides it did worse than assuming none. Other temperatures are unchecked, and many such glasses soften or crystallise below 600 K.", "at_300_k_w_per_m_k": 0.127, "along_x_y_and_z_at_300_k_w_per_m_k": [0.12, 0.117, 0.145], "by_temperature_w_per_m_k": {"100 K": 0.118, "150 K": 0.123, "200 K": 0.125, "250 K": 0.126, "300 K": 0.127, "400 K": 0.128, "500 K": 0.128, "600 K": 0.128}}, "dielectric_response": {"method": "Perturbation theory in r²SCAN+rVV10 by our DFT code, on one shifted k-point, with the ions' part from the harmonic modes at Γ. One soft mode can dominate that part in a cell.", "known_error": "These weren't checked against measurements, and defect levels in a quenched cell's gap can inflate them. In 99 chalcogenide cells the electronic constant was a median 6% above that of a method in VASP, and the static one 9%.", "electronic_dielectric_constant": 6.38, "static_dielectric_constant": 7.66, "mean_born_charges_e": {"Ge": 2.46, "S": -0.57, "Se": -0.13}}, "run_times": ["r²SCAN+rVV10 relaxation, perturbation theory with a field and Allen–Feldman sums in our DFT code (100 atoms): 860 s on 16 vCPUs (AMD EPYC)."]}